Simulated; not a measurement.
{"material": "P-6m2 LiPd(10-10) on P6₃/mmc RhTe(10-10)", "family": "joints between two conductors", "design": {"substrate": "RhTe", "film": "LiPd", "fit": 1}, "method": "One abrupt interface between two stoichiometric slabs in vacuum, at 0 K, with the film strained to the substrate. Indices are on the axes of each space group's standard setting. Each crystal was relaxed beforehand in r²SCAN+rVV10 in VASP. The learned potential PET-MAD ranked its faces and endings, and with D3 chose the arrangement, and but for magnetic metals and some other magnets set the film's thinning and inner displacements and each slab's far face, which DFT holds as they are. r²SCAN+rVV10 in our DFT code (PAW, 480 eV, dipole correction) relaxed up to 6 Å on each side of the interface, and the same atoms of each slab alone, for up to three pairs of endings. The values are those of the pair with the highest work of separation less the cost of its two cuts, which is the potential's less what the bare slabs gain in DFT.", "check_against_measurements": {"summary": "The works were compared with published values for 30 pairs. The 6 pairs of solid elements, whose values rest on estimated surface energies, were 0.27 J/m² off (root mean square), but the 24 of a metal on a carbide, nitride or boride, mostly measured as liquid drops and then raised by 28% (the median by which the solid metals' calculated surface energies exceed their liquids' measured surface tensions), were 1.3 J/m² too high on average, and their differences hardly beat predicting none (1.15 against 1.26 J/m²). The work functions of 41 faces, nearly all of elements, were 0.31 eV off, and 0.11 eV too low on average. Works between other compounds, and the distance, are unchecked. About a fifth of the library was added after this comparison: most of its magnets, ordered alloys and semimetals, every crystal of over 24 atoms, and those with Pr, Nd or a noble gas.", "properties": {"work of separation": {"bar": "missed, with an error in a change of 1.18 J/m², against a bar of 0.45 and 1.44 for predicting no change", "least_change_taken_as_resolved": "1.45 J/m²"}, "contact potential": {"bar": "missed, with an error in a change of 0.41 eV, against a bar of 0.30 and 0.82 for predicting no change", "least_change_taken_as_resolved": "0.45 eV"}}}, "warnings": ["Nothing tests how far the two crystals would react in time, or whether this interface could be grown. Other faces, endings or oxygen contents can give very different values."], "substrate": {"formula": "RhTe", "space_group": "P6_3/mmc", "lattice_lengths_A": [4.006, 4.006, 5.693], "face": "(10-10)", "cells_in_the_ending": 1, "outer_planes_before_relaxing": "Te, Rh₂ at 1.2 Å, Te at 2.3 Å", "on_the_relaxed_bare_face": "each element's outermost atom lies at a depth of 0.0 Å for Te and 1.2 Å for Rh", "bare_work_function_eV": 4.8}, "film": {"formula": "LiPd", "space_group": "P-6m2", "lattice_lengths_A": [2.76, 2.76, 4.127], "face": "(10-10)", "cells_in_the_ending": 1, "outer_planes_before_relaxing": "Pd, Li at 0.8 Å, Pd at 2.4 Å", "on_the_relaxed_bare_face": "each element's outermost atom lies at a depth of 0.0 Å for Pd and 0.4 Å for Li", "note": "The lattice lengths are the unstrained crystal's, and the bare levels the strained film's.", "bare_work_function_eV": 4.56}, "fit": "2 cells of LiPd(10-10) on 1 of RhTe(10-10), with [0001] along [1-210], in 22.8 Å² and 36 atoms; the film is strained by +3.1% and −2.9% in the plane and −0.7% along its normal", "values": {"work_of_separation_J_per_m2": 2.06, "shortest_distance_across_A": 2.65, "contact_potential_eV": -0.24}, "standard_errors": {}, "definitions": {"work_of_separation_J_per_m2": "The energy to part the interface into two relaxed slabs, with the film still strained.", "shortest_distance_across_A": "The shortest distance between an atom of the substrate and one of the film.", "contact_potential_eV": "The film's work function less the substrate's, on the bare faces that join."}, "search": ["the learned potential PET-MAD, with D3's dispersion, relaxed 32 placings, and has a work of separation of 2.20 J/m² for this one", "RhTe ends, before relaxing and in one cell of its face, in Te, Rh₂ at 1.2 Å, Te at 2.3 Å", "LiPd ends, before relaxing and in one cell of its face, in Pd, Li at 0.8 Å, Pd at 2.4 Å"], "other_endings": [], "bonding": "shortest distance across 2.65 Å (Pd–Te, the film's atom first); contacts within 1.17 times their covalent radii and 0.7 Å of both atoms' shortest: Pd–Te 8.8 per nm² at 2.65 Å, Li–Te 8.8 per nm² at 2.77–2.78 Å, Pd–Rh 17.5 per nm² at 2.85–3.10 Å", "structure": {"cell_A": [[4.006, 0.0, 0.0], [0.0, 5.693, 0.0], [0.0, 0.0, 38.4]], "symbols": "Te Rh Rh Te Te Rh Rh Te Te Rh Rh Te Te Rh Rh Te Li Pd Li Pd Li Pd Li Pd Li Pd Li Pd Li Pd Li Pd Li Pd Li Pd", "substrate_atoms": 16, "positions_from_the_learned_potential_A": [[4.0, 1.42, 7.01], [2.0, 0.05, 8.25], [2.0, 2.79, 8.24], [4.0, 4.27, 9.2], [2.0, 1.42, 10.47], [4.01, 5.69, 11.55], [0.0, 2.85, 11.55], [2.0, 4.27, 12.73], [0.0, 1.42, 13.88], [2.0, 5.69, 15.04], [2.0, 2.84, 15.04], [4.0, 4.27, 16.19], [2.0, 1.42, 17.35], [4.0, 0.01, 18.49], [4.0, 2.83, 18.49], [2.0, 4.27, 19.47], [2.0, 2.84, 31.39], [0.0, 1.41, 30.45], [2.01, 1.41, 28.89], [0.0, 2.84, 28.11], [2.0, 2.83, 26.5], [0.0, 1.41, 25.78], [2.0, 1.41, 24.17], [4.0, 2.79, 23.43], [2.0, 0.09, 21.78], [0.0, 1.41, 20.95], [2.0, 5.68, 31.39], [0.0, 4.26, 30.45], [2.01, 4.26, 28.89], [0.0, 5.68, 28.11], [2.0, 5.68, 26.5], [0.0, 4.26, 25.75], [2.0, 4.25, 24.06], [0.0, 0.03, 23.43], [2.0, 2.72, 21.77], [0.0, 4.26, 21.16]], "relaxed_positions_A": [[4.0, 1.42, 7.01], [2.0, 0.05, 8.25], [2.0, 2.79, 8.24], [4.0, 4.27, 9.2], [2.0, 1.42, 10.47], [4.01, 5.69, 11.55], [0.0, 2.85, 11.55], [2.0, 4.27, 12.73], [0.0, 1.42, 13.88], [2.0, 5.69, 15.05], [2.0, 2.84, 15.05], [4.01, 4.27, 16.17], [2.0, 1.42, 17.37], [4.01, 0.02, 18.44], [4.01, 2.82, 18.45], [2.0, 4.27, 19.46], [2.0, 2.84, 31.47], [0.0, 1.42, 30.52], [2.0, 1.41, 28.97], [0.0, 2.84, 28.18], [2.0, 2.83, 26.58], [0.0, 1.41, 25.83], [2.0, 1.41, 24.21], [4.01, 2.79, 23.46], [2.0, 0.11, 21.77], [-0.0, 1.41, 20.93], [2.0, 5.68, 31.47], [0.0, 4.26, 30.52], [2.0, 4.26, 28.97], [0.0, 5.68, 28.18], [2.0, 5.68, 26.58], [0.0, 4.26, 25.8], [2.0, 4.26, 24.09], [-0.0, 0.03, 23.46], [2.0, 2.72, 21.76], [-0.0, 4.26, 21.19]], "largest_force_eV_per_A": 0.017}, "run_times": ["structure search with the learned potential PET-MAD and D3 (36 atoms): 118 s on 16 vCPUs (AMD EPYC).", "r²SCAN+rVV10 relaxation of a slab in our DFT code, 3 runs (16 to 36 atoms): 18 to 60 s each on 16 vCPUs (AMD EPYC).", "r²SCAN+rVV10 single point of a slab in our DFT code, 3 runs (16 to 36 atoms): 15 to 55 s each on 16 vCPUs (AMD EPYC)."]}